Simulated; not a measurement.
{"property": "energy of a planar fault", "host": "CuAu", "host_structure": "L1₀", "fault": "superlattice intrinsic stacking fault on (1 1 1), with a shift of 1/10[1 1 -2]", "series": ["The superlattice intrinsic stacking fault on (1 1 1), with a shift of 1/10[1 1 -2] in L1₀ crystals", "Planar faults in L1₀ CuAu"], "definition": "The energy is the excess over the perfect crystal, for each unit of the fault's area.", "method": "r²SCAN, with plane waves and PAW, in a periodic cell of 22 atoms with no vacuum, and one fault in its 25 Å. The learned potential PET-MAD relaxed 4 shaken starts, and 4 in cells doubled in the plane. r²SCAN relaxed the ideal structure, the potential's lowest and a shake of the best, with the atoms and the cell's third vector free. No atom was added or removed. The plane waves faded out smoothly about a cutoff of 450 eV, with Gaussian smearing of 0.2 eV, and energies are taken to zero width. The k-mesh was 28×18×4, shifted off Γ. The DFT code's search for lower electronic states ran on each final structure, and included magnetic ones. PBEsol, RPBE and LDA repeated it as single points on r²SCAN's structures, at 360, 360 and 360 eV. The structures were scaled by 0.993 for PBEsol, 1.021 for RPBE and 0.982 for LDA, which brings the pure host to that functional's own volume. There is no spin–orbit coupling, and no vibration or temperature. Neighbours are listed out to 3.28 Å, or to 1.22 times the nearest one's distance if that is more.", "known_errors": "This method missed its check against measurements. On 15 faults in eight ordered metals the median error was 41% (57 mJ/m²), 13 were too high, seven of them twofold or more, and only 52 of 75 pairs were in the right order. Cells half as long again moved 14 faults' energies by 1.2 mJ/m² (0.5%) on average, and at most by 9 (2.5%). A search with about three times the starts changed none of 19 boundaries drawn at random. A metal's expansion is an estimate, corrected by its leftover stress and a guessed stiffness, and can differ by 0.05 Å from its relaxed structure's.", "doubts": ["Some of these results are doubtful; see the notes after them."], "fault_energy_mJ_per_m2": {"r2SCAN": 18.9, "PBEsol": 24.0, "RPBE": 18.3, "LDA": 23.9}, "agreement": "The methods agree on the sign. They span 5.7, or 27% of their mean size.", "at_the_fault_r2SCAN": {"energy_for_each_cell_of_the_plane_meV": 15.4, "area_of_that_cell_ang2": 13.05, "expansion_along_the_normal_ang": 0.02, "nearest_inequivalent_atoms": [{"element": "Au", "height_ang": -3.39, "neighbours_ang": "2 Cu at 2.680, 6 Cu at 2.689, 2 Au at 2.864, 1 Au at 2.876, 1 Au at 2.912", "bader_charge_e": -0.36}, {"element": "Cu", "height_ang": -3.35, "neighbours_ang": "6 Au at 2.690, 2 Au at 2.696, 1 Cu at 2.829, 2 Cu at 2.864, 1 Cu at 2.913", "bader_charge_e": 0.36}, {"element": "Cu", "height_ang": -1.17, "neighbours_ang": "2 Au at 2.662, 2 Au at 2.680, 2 Au at 2.687, 2 Au at 2.719, 1 Cu at 2.829, 2 Cu at 2.864, 1 Cu at 2.996", "bader_charge_e": 0.36}, {"element": "Au", "height_ang": 1.08, "neighbours_ang": "2 Cu at 2.662, 2 Cu at 2.680, 2 Cu at 2.689, 2 Cu at 2.719, 2 Au at 2.864, 1 Au at 2.912, 1 Au at 2.973", "bader_charge_e": -0.36}, {"element": "Cu", "height_ang": 1.12, "neighbours_ang": "2 Au at 2.662, 2 Au at 2.680, 2 Au at 2.687, 2 Au at 2.719, 1 Cu at 2.829, 2 Cu at 2.864, 1 Cu at 2.996", "bader_charge_e": 0.36}, {"element": "Cu", "height_ang": 3.31, "neighbours_ang": "6 Au at 2.690, 2 Au at 2.696, 1 Cu at 2.829, 2 Cu at 2.864, 1 Cu at 2.913", "bader_charge_e": 0.36}, {"element": "Au", "height_ang": 3.34, "neighbours_ang": "2 Cu at 2.680, 6 Cu at 2.689, 2 Au at 2.864, 1 Au at 2.876, 1 Au at 2.912", "bader_charge_e": -0.36}]}, "starts_r2SCAN": [{"start": "the ideal structure", "atoms": 22, "energy_mJ_per_m2": -12.0, "sideways_move_from_the_ideal_ang": 1.16, "ended": "as another structure"}, {"start": "the potential's lowest", "atoms": 22, "energy_mJ_per_m2": 18.9, "sideways_move_from_the_ideal_ang": 0.08, "ended": "as the one given"}, {"start": "a shake of the best", "atoms": 22, "energy_mJ_per_m2": 18.9, "sideways_move_from_the_ideal_ang": 0.06}], "perfect_crystal_r2SCAN": {"space_group": "P4/mmm (123)", "unstrained_cell_to_which_the_indices_refer": {"a_ang": 4.051, "b_ang": 4.051, "c_ang": 3.541, "alpha": 90.0, "beta": 90.0, "gamma": 90.0}, "bulk_modulus_at_fixed_shape_and_sites_GPa": 157, "atoms": [{"element": "Cu", "neighbours_ang": "8 Au at 2.690, 4 Cu at 2.864", "bader_charge_e": 0.35}, {"element": "Au", "neighbours_ang": "8 Cu at 2.690, 4 Au at 2.864", "bader_charge_e": -0.35}]}, "structure_r2SCAN": {"space_group": "P2/m (10)", "cell_ang": [[2.864, 0.0, 0.0], [0.0, 4.555, 0.0], [0.0, 2.149, 24.518]], "atoms_ang": ["Cu 0.004 2.730 1.075", "Au 1.436 0.453 1.079", "Cu 0.004 0.936 3.310", "Au 1.436 3.213 3.298", "Cu 0.004 3.700 5.521", "Au 1.436 1.426 5.537", "Cu 0.004 1.860 7.780", "Au 1.436 4.137 7.744", "Cu 0.004 4.619 9.966", "Au 1.436 2.308 10.011", "Cu 0.004 1.997 12.255", "Au 1.436 4.308 12.209", "Cu 0.004 4.756 14.441", "Au 1.436 2.479 14.476", "Cu 0.004 2.916 16.699", "Au 1.436 5.190 16.683", "Cu 0.004 5.680 18.910", "Au 1.436 3.403 18.922", "Cu 0.004 3.886 21.145", "Au 1.436 6.163 21.141", "Cu 0.004 2.105 23.369", "Au 1.436 4.383 23.369"]}, "notes_on_the_results": {"doubts": ["In this strongly tetragonal crystal the shift that mirrors the planes is about 1/10[1 1 -2], and not the cubic 1/6, so the fault was built with that. The ideal start slid away too, so the form given may be only a shoulder, and not a stable fault."]}, "run_times": ["r²SCAN relaxation of the perfect crystal, in the DFT code (2 atoms): 34 s on 8 vCPUs (AMD EPYC).", "a search of a boundary's structures on the learned potential PET-MAD (22 atoms): 54 s on 16 vCPUs (Intel Xeon).", "r²SCAN relaxation of a fault, with single points of it and of the perfect crystal, in the DFT code (22 atoms): 210 s on one H100.", "PBEsol search for the perfect crystal's volume, in the DFT code (2 atoms): 20 s on 8 vCPUs (Intel Xeon).", "PBEsol single points on r²SCAN's structures, in the DFT code (22 atoms): 32 s on one H100.", "RPBE search for the perfect crystal's volume, in the DFT code (2 atoms): 28 s on 8 vCPUs (Intel Xeon).", "RPBE single points on r²SCAN's structures, in the DFT code (22 atoms): 35 s on one H100.", "LDA search for the perfect crystal's volume, in the DFT code (2 atoms): 18 s on 8 vCPUs (Intel Xeon).", "LDA single points on r²SCAN's structures, in the DFT code (22 atoms): 28 s on one H100."]}